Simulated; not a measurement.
{"formula": "CuAmBr6", "space_group": "C2/m", "property": "band gap", "method": {"name": "HSE06, without phonons or spin–orbit coupling", "program": "our DFT code", "known_error": "We have no test on such magnets, and in our tests on four magnetic dioxides of actinides HSE06 missed the measured gap by 0.3 eV on average."}, "notes": ["The least direct gap is taken within one spin.", "With americium this gap may depend on the code: in our one test, of its diiodide, VASP's was 0.4 eV narrower than our DFT code's.", "HSE06's band edges were sought on its k-mesh, at points where the ground state's bands lie at or near their edges, and where its own levels pointed to a narrower gap. So a place that symmetry doesn't fix is usually taken from those bands, and is only rough.", "HSE06 can hold up moments and open a false gap in a compound of more than divalent copper that is really a metal.", "HSE06 with spin–orbit coupling isn't set up here for magnets.", "Spin–orbit coupling, which is left out, splits a partly filled f shell, and may change this gap markedly.", "Coordinates of k are in the reciprocal axes of the conventional cell.", "The remaining notes are on the crystal's structure and ground state.", "Nearly all the compounds of Am from which the hull is built are copies of like elements' compounds, so a missing competing phase is likelier than usual.", "r²SCAN binds monovalent Cu in halides too weakly against divalent Cu and the metal, by 0.3 to 0.5 eV for each Cu atom in our tests against measurement. So it makes the real CuCl, CuBr and CuI unstable, and halides with less Cu too stable.", "A partly filled 5f shell has several states in r²SCAN, and a calculation can end in one that is up to 0.1 eV per atom above the lowest, with another gap and another ranking of the magnetic orders. In our tests against measurement, r²SCAN bound trivalent americium too weakly, by about 0.8 eV for each Am atom, and tetravalent by 0.4. So it can make americium divalent where it really isn't.", "The ground state's moments on americium are the spins alone, without the orbital moments that spin–orbit coupling brings. In trivalent americium, the usual kind, the orbital moment cancels the spin, so americium may really have no moment.", "r²SCAN puts the filled 5f levels of americium too high and the empty ones too low, which can close a gap, and then makes its magnetic order unreliable.", "The ground state's two gaps alone don't show whether spin–orbit coupling has inverted the bands.", "Without a U, r²SCAN+rVV10 can turn an insulating oxide or halide with moments into a metal.", "r²SCAN+rVV10 can give a metal moments that are too large, or that the real one lacks, and can choose the wrong order."], "caution": "The crystal's structure or ground state is in some doubt; see the notes after the results.", "values": {"band_gap_eV": 0.46, "gap_type": "indirect", "valence_top_at": "Γ", "conduction_bottom_at": "near k = (0.39, 0, −0.6)", "least_direct_gap_eV": 0.79, "least_direct_gap_at": "near k = (0.47, 0.03, −0.6)", "band_gap_with_spin_orbit_eV": null}, "structure": {"cell": {"a": 6.928, "b": 11.08, "c": 6.643, "beta": 110.1}, "sites": [["Cu", "2a", 0, 0, 0], ["Am", "2d", 0, 0.5, 0.5], ["Br", "4i", 0.2589, 0, 0.7456], ["Br", "8j", 0.2097, 0.1602, 0.2285]], "relaxed_in": "r²SCAN+rVV10", "starting_structure": "a guess, made by putting other elements into a known structure and scaling its cell"}, "ground_state": {"method": "r²SCAN+rVV10", "program": "our DFT code", "energy_above_hull_meV_per_atom": 94, "band_gap_eV": 0.0, "band_gap_with_spin_orbit_eV": 0.05, "magnetic_order": "ferrimagnetic", "kind_of_order_is_decided_in_this_method": false}, "notes_on_the_results": {"notes": ["Both edges belong to the majority spin.", "The remaining notes are on the crystal's structure and ground state.", "The magnetic order is undecided, since the lowest states are too close to rank with confidence."]}, "run_times": {"this_property": ["Our DFT code, HSE06 single point with band energies, 4 runs (8 atoms, 4×4×4 k-mesh, spin-polarised): from 3.5 min (bands at 6 k-points) to 8.0 min (bands at 17 k-points) on 16 vCPUs (Intel Xeon), summing to 23 min.", "Our DFT code, PBEsol+U single point, 2 runs (8 atoms, 18 k-points, spin-polarised): 17 to 22 s each on 4 vCPUs (Intel Xeon).", "Our DFT code, PBEsol+U search for the lowest filling of the orbitals (8 atoms, 18 k-points, spin-polarised, light settings): 57 s on 4 vCPUs (Intel Xeon).", "Together these used 6.3 vCPU-hours."]}}